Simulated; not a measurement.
{"formula": "CrPt6Ga", "space_group": "P4/mmm", "property": "electric field gradients and quadrupole couplings", "method": {"name": "r²SCAN", "program": "dft", "known_error": "These runs use the DFT code's usual PAW data, as the ground state did."}, "notes": ["The gradients are for atoms at rest. Vzz is the tensor's principal value of largest size. A coupling is the size of eQVzz/h, for the isotope's tabulated quadrupole moment Q (Stone, IAEA, INDC(NDS)-0833, 2021). A site's number counts its element's sites in the structure's order.", "Spin–orbit coupling is left out, which can move the gradients at and beside Pt. In our tests it moved some heavy elements' by next to nothing, and Bi's in Bi₂Se₃ by over half.", "The gradients are those of the magnetic state, whose order, uneven filling of the orbitals or slight distortion can give a site a gradient or an asymmetry that the structure's symmetry forbids. Where it makes a site's atoms differ, the largest is given. An NQR line leaves out the hyperfine field of that order, which would split it.", "The remaining notes are on the crystal's structure and ground state.", "r²SCAN puts the magnetic metals Cr, Fe and Co too low in energy beside many of their compounds, so one that has been made can seem unstable, most of all where that element is among its competing phases.", "r²SCAN can give a metal moments that are too large, or that the real one lacks, and can choose the wrong order."], "caution": "Some of these results are doubtful; see the notes after them.", "values": {"sites": {"Cr": {"Vzz_1e21_V_per_m2": null}, "Pt1": {"Vzz_1e21_V_per_m2": -5.02, "asymmetry": 0.0, "Vzz_axis": "along c"}, "Pt2": {"Vzz_1e21_V_per_m2": -10.8, "asymmetry": 0.0, "Vzz_axis": "along c"}, "Pt3": {"Vzz_1e21_V_per_m2": -7.87, "asymmetry": 0.13, "Vzz_axis": "at right angles to c"}, "Ga": {"Vzz_1e21_V_per_m2": -0.21, "asymmetry": 0.0, "isotope": "69Ga", "quadrupole_coupling_size_MHz": 0.848, "highest_NQR_line_MHz": 0.424}}}, "structure": {"cell": {"a": 3.909, "c": 7.792}, "sites": [["Cr", "1a", 0, 0, 0], ["Pt", "1c", 0.5, 0.5, 0], ["Pt", "1d", 0.5, 0.5, 0.5], ["Pt", "4i", 0, 0.5, 0.2492], ["Ga", "1b", 0, 0, 0.5]], "relaxed_in": "r²SCAN", "starting_structure": "a calculated one from the Alexandria database"}, "ground_state": {"method": "r²SCAN", "program": "dft", "energy_above_hull_meV_per_atom": 20, "magnetic_order": "ferromagnetic"}, "notes_on_the_results": {"notes": ["In 10²¹ V/m², Vzz comes out as −0.21 (asymmetry 0.00) at Cr. That isn't given as a value, since it changes much with the k-points.", "By Löwdin's projections in the DFT code, Pt1's d orbitals hold 8.96 electrons, and dxy + dx²−y² − (dxz + dyz)/2 − dz² is +0.05, with z along the axis of Vzz; Pt2's d orbitals hold 8.97 electrons, and dxy + dx²−y² − (dxz + dyz)/2 − dz² is +0.05, with z along the axis of Vzz; Pt3's d orbitals hold 8.96 electrons, and dxy + dx²−y² − (dxz + dyz)/2 − dz² is +0.06, with z along the axis of Vzz. These counts move charge from anions to cations, so they compare only between sites with like neighbours, and to about 0.03 electron. A positive imbalance makes Vzz more positive, but uneven p orbitals, which aren't counted, often outweigh it.", "The gradient at Pt1, Pt2 and Pt3 is what is left of large parts that cancel.", "At Ga, a coarser mesh of k-points may change the gradient by up to a quarter, or by 0.04 × 10²¹ V/m² where it is small.", "We haven't compared a gradient at Pt1, Pt2 and Pt3 with measurement, so the known error doesn't cover it."]}, "run_times": {"this_property": ["r²SCAN single point with electric field gradients (8 atoms, 3,150 k-points, spin-polarised): 76 s on 16 vCPUs (Intel Xeon).", "r²SCAN single point with electric field gradients on a coarser k-mesh as a check (8 atoms, 1,536 k-points, spin-polarised): 70 s on 4 vCPUs (Intel Xeon).", "r²SCAN single point (8 atoms, 784 k-points, spin-polarised): 91 s on 4 vCPUs (AMD EPYC).", "Together these used 31 vCPU-minutes."]}}